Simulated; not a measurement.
{"formula": "BaFe2CmO5", "space_group": "P4/mmm", "property": "relaxed structure and formation energy", "method": {"name": "r²SCAN+U (U = 2.5 eV on Fe)", "program": "dft", "known_error": "On oxides and halides with a U in our tests, it missed measured formation enthalpies by 0.03 eV per atom and volumes by 1% on average."}, "notes": ["DFT took every step of the relaxation. No distortion of lower symmetry was looked for, except any that an order of spins or orbitals brings, so the crystal may be unstable against one.", "The values with spin–orbit coupling rest on a further run, with no atom moved and the spins started along c. All the others leave it out. With Pa to Cm we haven't tested the coupling's effect on the formation energy against measurement, and it can differ much between functionals and between programs.", "The hull is built from a list of measured and predicted phases of these elements, in the same method. Most of those were relaxed by a learned potential and then loosely by DFT, which in a few left the potential's cell as it was.", "The energies of the metals with a U, and of O₂, F₂ and Cl₂, each have a shift that is fitted to measured formation enthalpies.", "The density takes Cm's mass number as 247.", "A label such as O1 counts that element's sites, in the structure's order.", "Nearly all the compounds of Cm from which the hull is built are copies of like elements' compounds, so a missing competing phase is likelier than usual.", "Curium has no stable isotope, so this crystal is radioactive.", "Its gap is called direct or indirect in the zone of the magnetic cell, which is twice as large as the crystal's primitive cell and folds its bands.", "In our tests on oxides, the gap in r²SCAN with a U missed measured ones by 0.5 eV on average, and was about as often too wide as too narrow.", "r²SCAN+U can choose the wrong magnetic order, or give one to a crystal that really has none."], "caution": "Some of these results are doubtful; see the notes after them.", "structure": {"cell": {"a": 3.969, "c": 7.553}, "sites": [["Ba", "1a", 0, 0, 0], ["Fe", "2h", 0.5, 0.5, 0.2664], ["Cm", "1b", 0, 0, 0.5], ["O", "1c", 0.5, 0.5, 0], ["O", "4i", 0, 0.5, 0.303]], "relaxed_in": "r²SCAN+U (U = 2.5 eV on Fe)", "before_relaxation": {"source": "a calculated one, made by putting other elements into a structure from the Materials Project or the Crystallography Open Database, with its cell estimated from like compounds, by learned potentials and a fit to DFT's volumes", "space_group": "P4/mmm", "cell": {"a": 3.937, "c": 7.596}, "sites": [["Ba", "1a", 0, 0, 0], ["Fe", "2h", 0.5, 0.5, 0.2686], ["Cm", "1b", 0, 0, 0.5], ["O", "1c", 0.5, 0.5, 0], ["O", "4i", 0, 0.5, 0.3073]]}}, "values": {"formation_energy_eV_per_atom": -2.51, "energy_above_hull_meV_per_atom": 17, "band_gap_eV": 0.88, "gap_is_direct": false, "least_direct_gap_eV": 0.94, "density_g_per_cm3": 8.04, "volume_Å3_per_atom": 13.22, "magnetic_order": "antiferromagnetic", "kind_of_order_is_decided_in_this_method": true, "net_moment_μB_per_formula_unit": 0.0, "formation_energy_with_spin_orbit_eV_per_atom": -2.5, "band_gap_with_spin_orbit_eV": 0.87, "dimensions_of_bonding": 3, "is_polar": false, "nearest_neighbours_Å": {"Fe–O": 2.0, "Cm–O": 2.48, "Ba–O": 2.81}, "neighbours": {"Ba": "12 O (4 at 2.81 and 8 at 3.03 Å) [BaO₁₂ cuboctahedron]", "Fe": "5 O (4 at 2.00 and 1 at 2.01 Å) [FeO₅ square pyramid]", "Cm": "8 O at 2.48 Å [CmO₈ cube]", "O1": "2 Fe at 2.01 Å (180° apart) and 4 Ba at 2.81 Å", "O2": "2 Fe at 2.00 Å (164° apart), 2 Cm at 2.48 Å and 2 Ba at 3.03 Å"}, "shortest_distances_of_other_pairs_Å": {"Fe–Cm": 3.31, "Ba–Fe": 3.45, "Fe–Fe": 3.53, "Ba–Cm": 3.78, "Ba–Ba": 3.97, "Cm–Cm": 3.97}, "lowest_mixture_of_other_formulas": [{"formula": "FeCmO3", "space_group": "Pnma", "share_of_atoms": 0.463, "formation_energy_eV_per_atom": -2.718, "structure_is_by_analogy": true}, {"formula": "Ba6Fe4Cm2O15", "space_group": "Cc", "share_of_atoms": 0.25, "formation_energy_eV_per_atom": -2.684, "structure_is_by_analogy": true}, {"formula": "Ba2Fe2O5", "space_group": "P2_1/c", "share_of_atoms": 0.25, "formation_energy_eV_per_atom": -2.365, "structure_is_from": "the Materials Project"}, {"formula": "Fe", "share_of_atoms": 0.037}], "energy_above_that_mixture_meV_per_atom": 10}, "notes_on_the_results": {"notes": ["Through its 12 O, Ba shares faces with 4 Ba, 8 Fe and 2 Cm, and corners with 4 Ba and 8 Cm. Through its 5 O, Fe shares faces with 4 Ba, edges with 4 Cm, and corners with 5 Fe (Fe–O–Fe 164 to 180°). Through its 8 O, Cm shares faces with 2 Ba, edges with 8 Fe and 4 Cm, and corners with 8 Ba.", "The formation energy is relative to bcc Ba, Fe's fitted energy, antiferromagnetic distorted double hcp Cm and O₂'s fitted energy.", "The crystal lies 17 meV per atom above another structure of this formula, one built by analogy with a form of BaNdFe₂O₅, in space group Pmma. That structure has a formation energy of −2.527 eV per atom and 13.5 Å³ per atom, and is listed with 18 atoms in its primitive cell. On its own mesh of k-points, that structure's gap is 1.4 eV in r²SCAN+U (a full calculation may find another magnetic order, and a gap that differs by about 1 eV).", "The relaxed crystal is itself among the listed phases, one built by analogy with a form of BaGdFe₂O₅.", "The lowest calculated mixture of competing phases rests on the fitted energy of Fe, with which that metal's compounds are usually off by 0.1 eV for each of its atoms, and seldom by over 0.3. Alloys and other metal-rich compounds of Fe are left out in r²SCAN+U, and one of them might lower the mixture.", "Occupations of the d shells' natural orbitals, out of 1 for each spin, with U = 2.5 eV on Fe: Fe, majority 1.00 × 3, 0.98 × 2 and minority 0.52, 0.24, 0.09 × 3."]}, "run_times": {"relaxation_and_ground_state": ["r²SCAN+U single point, 14 runs (spin-polarised): from 24 s (9 atoms, 72 k-points) to 2.0 min (9 atoms, 810 k-points) on 4 vCPUs (Intel Xeon), summing to 13 min.", "r²SCAN+U single point, 8 runs (18 atoms, spin-polarised): from 10 s to 28 s (both of those: 108 k-points, light settings) on 16 vCPUs, summing to 2.7 min.", "r²SCAN+U search for the lowest filling of the orbitals (9 atoms, 18 k-points, spin-polarised, light settings): 1.9 min on 4 vCPUs (Intel Xeon).", "r²SCAN+U relaxation, 2 runs (spin-polarised, 7 steps): 35 s (9 atoms, 384 k-points) and 77 s (18 atoms, 75 k-points) on 16 vCPUs.", "r²SCAN+U single point with band energies, 4 runs (18 atoms, spin-polarised): from 24 s (200 k-points, bands at 23 k-points) to 68 s (200 k-points, bands at 26 k-points) on 16 vCPUs, summing to 2.7 min.", "r²SCAN+U+SOC single point with band energies (18 atoms, 64 k-points, bands at 12 k-points): 2.6 min on 16 vCPUs (Intel Xeon).", "Together these used 3.6 vCPU-hours."]}}